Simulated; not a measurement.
{"formula": "Sc5ZrP6", "space_group": "C2/m", "property": "optical response and colour of a metal", "method": {"name": "r²SCAN", "program": "dft", "known_error": "In our tests on 21 metals, its reflectance near 633 nm missed the measured one by 4 percentage points in the median, but by 19 to 28 in copper, TiN and AuAl₂, and in an earlier test by 38 in VN."}, "notes": ["The spectrum is that of independent particles, without local fields or spin–orbit coupling. The free electrons' damping isn't calculated, but taken as 0.1 eV. The transitions between bands are smeared by 0.1 eV, and their lifetimes, which would smooth peaks and dips, are left out.", "A reflectance is a flat surface's at normal incidence, and the colour is that of its mirror reflection in daylight. They and ε are means over polarisations. The film is free-standing and has that mean ε, and the sunlight is AM1.5G. The sphere is far smaller than the wavelength, and a value for a range is a mean over photon energy.", "The lowest plasmon is taken as the first energy at which ε₁ rises through zero with an ε₂ under 2, or under 5 if that zero is sharp. The strongest peak of energy loss can lie far higher. Over 8 eV ε₁ often grazes zero, so the plasmon can be many eV wide, and another zero could have counted. Its energy hasn't been tested against measurement."], "values": {"unscreened_plasma_energy_of_free_electrons_eV": 3.71, "least_unscreened_plasma_energy_over_polarisations_eV": 3.63, "polarisation_of_plasmon_and_onset": "none, as they are those of the mean ε", "lowest_plasmon_eV": 17.88, "interband_onset_eV": null, "reflectance_percent": {"450 nm": 40, "550 nm": 42, "633 nm": 40, "650 nm": 40}, "permittivity_at_633_nm": {"ε1": 10, "ε2": 13}, "interband_ε2": {"0.5 eV": 1.5, "0.75 eV": 3.9, "1 eV": 7.7, "1.25 eV": 9.7, "1.5 eV": 9.8, "2 eV": 13, "3 eV": 12, "5 eV": 10}, "colour_CIELAB": {"L*": 71, "a*": -1, "b*": 1, "C*": 2}, "sunlight_absorbed_by_an_opaque_piece_percent": 58, "daylight_through_a_10_nm_film_percent": 31, "width_of_hyperbolic_range_eV": 0.0, "absorption_of_a_small_sphere_in_water_um2_per_um3": {"400 to 700 nm": 13, "700 to 1350 nm": 6.2}, "mean_interband_ε2_from_800_to_2500_nm": 6.8}, "structure": {"cell": {"a": 6.501, "b": 11.257, "c": 6.502, "beta": 109.44}, "sites": [["Sc", "2a", 0, 0, 0], ["Sc", "4g", 0, 0.3332, 0], ["Sc", "4h", 0, 0.1667, 0.5], ["Zr", "2d", 0, 0.5, 0.5], ["P", "4i", 0.2504, 0, 0.7497], ["P", "8j", 0.2502, 0.1665, 0.25]], "relaxed_in": "r²SCAN", "starting_structure": "a calculated one from the Alexandria database"}, "ground_state": {"method": "r²SCAN", "program": "dft", "energy_above_hull_meV_per_atom": 0, "magnetic_order": "none"}, "notes_on_the_results": {"notes": ["The free electrons' plasma energy is 3.71 eV (3.8 nearly perpendicular to the bc plane, 3.7 at 8° from c and 3.6 along b). The mean ε₁ first rises through zero at 0.84 eV, but with an ε₂ of 7.1 that is too damped to count as a plasmon. The lowest zero that is sharp, or has little loss, is the plasmon at 17.88 eV.", "Up to 8 eV, the mean ε₂ of the transitions between bands has a local peak of 14 at 2.3 eV. It is already over 1 at 0.3 eV, the lowest energy that is looked at, so no onset is given. A clear window, in which it stays under 1 just above the plasmon, is looked for only where the plasmon lies under 5 eV.", "Between 0.5 and 5 eV, a small sphere of it in water absorbs with its most prominent peak at 0.79 eV, where its cross-section for each volume is 12 μm² per μm³ and ε is −2.5 + 6.9i for the polarisation that absorbs most. By 5 eV that cross-section has risen further, to 45. The sphere's plasmon needs ε₁ near −3.5 and a small ε₂."]}, "run_times": {"this_property": ["r²SCAN single point with independent-particle optics (12 atoms, 256 k-points, 128-point k-mesh for the optics, 147 bands, k·p interpolation between the k-points): 45 s on 16 vCPUs (AMD EPYC)."]}}